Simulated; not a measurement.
{"material": "amorphous SiO₂/largely crystalline HfO₂ with an oxide layer of 75% Tl and 25% Lu", "family": "dipole layers between amorphous silica and largely crystalline hafnia", "design": {"dopant": "Tl", "codopant": "Lu", "share": 25}, "added_cations_1e14_per_cm2": {"Lu": 1.81, "Tl": 5.44}, "method": "Learned potentials made this structure. NEP89 quenched the two films, and PET-MAD relaxed them, and then, with every mass set to 25 u, melted the middle of the stack at 5000 K, held it at 3200 K for 4.5 ps, cooled it to 1400 K in 9 ps and then to 100 K, and relaxed it. r²SCAN at 500 eV (PAW, Γ point, dipole correction) then relaxed it for up to 12 steps, towards 0.12 eV/Å. Atoms tagged 0 stayed where the potentials put them, and those tagged 2 moved as one body. The undoped stacks' and crystalline oxides' values were calculated beforehand in the DFT code, with the same PAW files. A threshold shift is the vacuum step of a blank, which is the same stack with a layer of HfO₂, less this stack's.", "check_against_measurements": "This method missed its check: for six elements, differences between mean shifts were 0.32 V off, where 0.25 was allowed and predicting no change gives 0.44. That supports a large change's direction, and not its size. The other quantities are unchecked. No measured shift was compared for Lu. No measured shift was compared for Tl.", "limits": "There is no silicon channel, gate metal or fixed charge, and the layer was put at the interface by hand. The potentials have no explicit long-range electrostatics. PET-MAD's energies favour large dipoles more than r²SCAN's do, so it probably exaggerates differences between layers. The slab's free faces can set its gap. The melt's height is fixed by an assumed volume for each oxide, which the added thickness mostly repeats.", "note": "This is one small glass. Its step scatters from glass to glass by 0.6 to 1.2 V, depending on the layer, so only the mean of many is a prediction. A state's shares are as the DFT code divides it among the atoms, and another division would give other shares.", "zero_of_the_shifts": "The blank only adds HfO₂ to HfO₂, which should shift nothing, yet its vacuum step lies 0.26 ± 0.05 V from that of the stack with no layer, for an unknown cause. So the zero of these shifts is unsure by about that much, and those from the blank were mostly more negative than the measured ones.", "threshold_shift_of_all_cells_V": {"mean": -0.872, "standard_error": 0.071, "cells": 125, "mean_from_the_stack_with_no_layer": -0.607}, "r2SCAN": {"vacuum_step_hafnia_less_silica_eV": -0.483, "slab_gap_eV": 1.439, "highest_filled_state_shares": {"Si": 0.0, "O": 0.69, "Hf": 0.01, "Tl": 0.26, "Lu": 0.04}, "lowest_empty_state_shares": {"Si": 0.02, "O": 0.57, "Hf": 0.03, "Tl": 0.38, "Lu": 0.0}, "threshold_shift_V": -1.433, "largest_force_left_eV_per_angstrom": 0.557, "dopants": {"Lu": {"effective_coordination_number": 5.69, "oxygen_bond_angstrom": 2.269, "share_of_its_oxygens_on_Si": 0.0, "share_of_its_oxygens_on_Hf": 0.91}, "Tl": {"effective_coordination_number": 4.03, "oxygen_bond_angstrom": 2.591, "share_of_its_oxygens_on_Si": 0.39, "share_of_its_oxygens_on_Hf": 0.61}}, "Si_O_Si_bridges": 45, "oxygens_on_one_Si": 4, "O_O_bonds": 0}, "structure_from_the_learned_potentials": {"cell_angstrom": [10.5, 10.5, 29.0], "elements": "Si Si O O Si O Si O O O O O Si O O O Si O O O O Si O O Si O O O O O Si O O O O O O Si O O Si O O O Si O O O O O O Si O Si O O O Si O Si Si O Si Si Si Si Si O Si O Si O O O O Hf O Hf O O Hf O O Hf Hf Hf O Hf Hf O Hf O O O O O O O O Hf Hf O O O Hf Hf O Hf O O O O O Hf O O Hf Hf O O O Hf O O O O O Hf O O O Hf Hf O O O O Hf Hf Hf O O O O O Tl Tl Lu O Tl Tl Tl O Lu O Tl O O", "tags": "11101100101010010100111100111001100011101110011100100000011110100000011022212222111112112111122221212221221222112112221111211121112221221121212111111111111111", "positions_angstrom": [[9.233, 8.954, 10.998], [9.707, 5.85, 12.277], [9.396, 7.756, 9.906], [8.092, 8.083, 7.678], [0.144, 2.588, 8.978], [7.898, 8.789, 11.896], [3.524, 4.917, 7.703], [3.116, 3.634, 6.759], [1.657, 8.812, 9.928], [4.098, 6.416, 5.211], [4.299, 3.46, 11.671], [0.769, 2.7, 5.782], [1.21, 7.995, 11.335], [2.774, 8.664, 6.181], [2.64, 6.227, 7.344], [7.768, 1.823, 9.526], [5.498, 5.743, 5.844], [0.344, 3.661, 10.188], [1.29, 6.825, 5.256], [4.812, 10.078, 5.775], [4.052, 8.122, 9.934], [4.523, 4.575, 10.588], [9.391, 6.655, 13.583], [3.565, 0.123, 10.686], [6.309, 0.128, 5.97], [5.06, 5.32, 7.35], [5.299, 8.172, 12.215], [4.093, 5.943, 11.368], [3.562, 4.523, 9.262], [6.863, 2.955, 7.413], [2.055, 2.389, 6.738], [5.286, 1.738, 9.436], [2.619, 7.95, 12.164], [10.346, 6.828, 7.597], [1.585, 2.335, 8.297], [8.13, 5.674, 8.691], [9.131, 10.247, 10.09], [9.168, 1.337, 10.127], [5.432, 1.22, 12.235], [6.619, 6.899, 5.788], [0.125, 3.065, 11.725], [1.433, 2.479, 12.371], [6.657, 7.276, 10.184], [3.594, 10.123, 8.21], [2.75, 7.057, 5.95], [8.375, 5.611, 11.318], [6.105, 4.705, 10.168], [6.088, 9.948, 10.39], [6.418, 1.572, 5.21], [9.166, 7.465, 5.356], [9.384, 1.961, 11.624], [3.431, 10.082, 6.604], [10.021, 4.987, 5.845], [7.791, 7.989, 6.07], [2.642, 0.963, 6.24], [6.151, 4.342, 5.236], [6.517, 0.387, 7.555], [4.018, 7.513, 11.451], [0.061, 8.988, 11.927], [3.154, 9.447, 9.63], [5.117, 0.747, 10.755], [9.66, 3.036, 7.766], [7.305, 5.769, 10.126], [9.029, 7.041, 8.517], [10.364, 6.546, 5.986], [6.956, 3.012, 5.78], [6.589, 1.735, 8.44], [8.534, 3.008, 5.383], [9.867, 3.431, 6.191], [10.149, 4.319, 12.628], [6.473, 8.58, 11.14], [7.341, 9.453, 5.517], [6.033, 7.333, 23.784], [8.425, 9.082, 21.776], [3.225, 0.332, 23.731], [5.498, 6.823, 18.133], [5.704, 2.083, 21.972], [9.842, 0.329, 22.262], [6.032, 0.333, 23.784], [3.176, 9.084, 21.774], [5.222, 2.947, 13.516], [1.621, 4.703, 16.38], [9.722, 7.306, 20.172], [3.287, 8.982, 19.568], [1.29, 1.938, 19.714], [7.177, 9.082, 23.361], [4.487, 7.281, 20.034], [8.611, 2.124, 19.381], [4.591, 7.333, 22.257], [3.461, 8.564, 17.665], [7.068, 10.294, 18.042], [3.306, 6.737, 15.499], [6.775, 1.198, 19.504], [5.704, 5.582, 21.972], [3.175, 2.084, 21.774], [0.783, 0.33, 23.787], [3.175, 5.586, 21.775], [8.956, 3.775, 15.825], [8.473, 3.834, 23.736], [10.418, 4.063, 17.086], [1.929, 5.58, 23.362], [6.032, 3.834, 23.785], [0.454, 9.081, 21.974], [6.715, 2.45, 14.802], [7.178, 5.582, 23.362], [1.928, 2.08, 23.362], [7.915, 1.395, 17.201], [7.178, 2.082, 23.362], [0.783, 3.831, 23.79], [3.224, 3.833, 23.73], [0.001, 2.31, 18.19], [1.633, 10.179, 19.506], [8.425, 2.084, 21.777], [2.86, 5.435, 19.771], [0.551, 8.622, 17.386], [3.225, 7.333, 23.733], [9.841, 7.33, 22.262], [4.592, 3.834, 22.258], [5.348, 2.584, 17.482], [1.636, 3.927, 19.806], [7.026, 6.374, 19.198], [4.742, 2.118, 19.276], [0.453, 5.581, 21.975], [6.012, 5.259, 16.798], [1.875, 7.249, 19.456], [9.532, 3.759, 20.26], [0.452, 2.081, 21.977], [7.019, 3.383, 16.604], [4.463, 3.914, 20.143], [4.441, 0.152, 20.047], [0.785, 7.33, 23.787], [1.93, 9.079, 23.361], [9.841, 3.83, 22.263], [8.656, 9.481, 18.566], [8.474, 7.333, 23.736], [8.474, 0.331, 23.734], [6.132, 8.609, 17.42], [10.457, 8.947, 19.201], [4.592, 0.334, 22.259], [8.758, 5.589, 19.555], [5.703, 9.084, 21.971], [2.896, 1.855, 18.597], [8.425, 5.585, 21.777], [8.006, 3.827, 18.393], [5.335, 4.811, 14.135], [2.281, 4.734, 13.324], [8.91, 1.427, 14.64], [3.959, 4.749, 15.888], [3.677, 5.681, 17.974], [4.498, 8.714, 15.182], [7.21, 6.628, 14.537], [1.901, 0.178, 16.698], [0.552, 6.501, 11.442], [1.899, 6.959, 17.106], [9.95, 0.673, 20.135], [2.536, 0.724, 13.342], [10.039, 5.739, 17.994], [3.664, 2.753, 14.631]]}, "structure_after_r2SCAN": {"cell_angstrom": [10.5, 10.5, 29.0], "elements": "Si Si O O Si O Si O O O O O Si O O O Si O O O O Si O O Si O O O O O Si O O O O O O Si O O Si O O O Si O O O O O O Si O Si O O O Si O Si Si O Si Si Si Si Si O Si O Si O O O O Hf O Hf O O Hf O O Hf Hf Hf O Hf Hf O Hf O O O O O O O O Hf Hf O O O Hf Hf O Hf O O O O O Hf O O Hf Hf O O O Hf O O O O O Hf O O O Hf Hf O O O O Hf Hf Hf O O O O O Tl Tl Lu O Tl Tl Tl O Lu O Tl O O", "tags": "11101100101010010100111100111001100011101110011100100000011110100000011022212222111112112111122221212221221222112112221111211121112221221121212111111111111111", "positions_angstrom": [[9.229, 8.961, 10.975], [9.72, 5.761, 12.198], [9.406, 7.74, 9.915], [8.092, 8.083, 7.678], [0.162, 2.638, 8.99], [7.887, 8.801, 11.857], [3.524, 4.917, 7.703], [3.116, 3.634, 6.759], [1.636, 8.837, 9.954], [4.098, 6.416, 5.211], [4.489, 3.403, 11.709], [0.769, 2.7, 5.782], [1.202, 8.009, 11.349], [2.774, 8.664, 6.181], [2.64, 6.227, 7.344], [7.744, 1.806, 9.554], [5.498, 5.743, 5.844], [0.441, 3.672, 10.23], [1.29, 6.825, 5.256], [4.812, 10.078, 5.775], [3.992, 8.04, 9.888], [4.539, 4.527, 10.594], [9.238, 6.516, 13.556], [3.624, 0.055, 10.691], [6.309, 0.128, 5.97], [5.06, 5.32, 7.35], [5.268, 8.187, 12.154], [4.117, 5.892, 11.393], [3.564, 4.505, 9.271], [6.863, 2.955, 7.413], [2.055, 2.389, 6.738], [5.265, 1.713, 9.399], [2.612, 7.904, 12.162], [10.346, 6.828, 7.597], [1.585, 2.335, 8.297], [8.13, 5.674, 8.691], [9.192, 10.256, 10.07], [9.182, 1.349, 10.087], [5.671, 1.07, 12.103], [6.619, 6.899, 5.788], [0.215, 3.036, 11.757], [1.435, 2.347, 12.455], [6.659, 7.215, 10.198], [3.594, 10.123, 8.21], [2.75, 7.057, 5.95], [8.387, 5.507, 11.282], [6.11, 4.656, 10.118], [6.092, 9.839, 10.226], [6.418, 1.572, 5.21], [9.166, 7.465, 5.356], [9.428, 1.982, 11.582], [3.431, 10.082, 6.604], [10.021, 4.987, 5.845], [7.791, 7.989, 6.07], [2.642, 0.963, 6.24], [6.151, 4.342, 5.236], [6.517, 0.387, 7.555], [4.004, 7.466, 11.419], [0.03, 8.97, 11.951], [3.155, 9.413, 9.615], [5.176, 0.648, 10.651], [9.66, 3.036, 7.766], [7.296, 5.722, 10.098], [9.029, 7.041, 8.517], [10.364, 6.546, 5.986], [6.956, 3.012, 5.78], [6.589, 1.735, 8.44], [8.534, 3.008, 5.383], [9.867, 3.431, 6.191], [10.187, 4.286, 12.657], [6.468, 8.543, 11.101], [7.341, 9.453, 5.517], [7.107, 6.794, 23.747], [9.499, 8.542, 21.74], [4.299, -0.207, 23.694], [6.491, 6.213, 18.178], [6.778, 1.543, 21.936], [10.916, -0.21, 22.225], [7.106, -0.206, 23.747], [4.25, 8.544, 21.737], [5.672, 2.736, 13.301], [2.457, 3.886, 16.452], [10.69, 6.81, 20.086], [4.247, 8.43, 19.504], [2.282, 1.344, 19.665], [8.251, 8.542, 23.324], [5.561, 6.775, 19.973], [9.597, 1.581, 19.503], [5.665, 6.793, 22.22], [4.168, 8.089, 17.582], [7.718, 9.781, 18.014], [3.798, 6.069, 15.555], [7.701, 0.955, 19.28], [6.778, 5.042, 21.935], [4.249, 1.544, 21.738], [1.857, -0.21, 23.75], [4.249, 5.046, 21.738], [9.848, 3.052, 15.657], [9.547, 3.294, 23.699], [11.18, 3.343, 17.069], [3.002, 5.04, 23.325], [7.106, 3.294, 23.749], [1.527, 8.542, 21.937], [7.396, 2.595, 14.471], [8.252, 5.042, 23.325], [3.002, 1.541, 23.325], [8.171, 0.61, 16.608], [8.251, 1.542, 23.325], [1.857, 3.291, 23.753], [4.298, 3.293, 23.693], [0.906, 1.628, 18.211], [2.588, 9.622, 19.516], [9.499, 1.544, 21.741], [3.866, 4.83, 19.771], [1.279, 8.11, 17.523], [4.299, 6.794, 23.696], [10.915, 6.791, 22.225], [5.666, 3.294, 22.221], [6.082, 2.399, 17.358], [2.633, 3.337, 19.808], [8.042, 5.612, 19.098], [5.669, 1.66, 19.137], [1.527, 5.041, 21.938], [7.026, 4.841, 16.501], [2.933, 6.609, 19.493], [10.528, 3.243, 20.205], [1.526, 1.541, 21.94], [7.911, 2.624, 16.455], [5.492, 3.387, 20.114], [5.592, -0.46, 19.772], [1.859, 6.791, 23.75], [3.004, 8.54, 23.324], [10.915, 3.291, 22.226], [9.444, 9.301, 18.56], [9.548, 6.793, 23.7], [9.548, -0.208, 23.698], [6.982, 7.982, 17.457], [11.208, 8.616, 19.287], [5.666, -0.206, 22.222], [9.83, 5.056, 19.505], [6.777, 8.544, 21.934], [3.843, 1.259, 18.52], [9.499, 5.045, 21.74], [9.136, 3.126, 18.159], [5.768, 4.699, 13.935], [2.481, 4.667, 13.58], [9.552, 0.797, 14.327], [4.61, 4.121, 16.008], [4.696, 5.114, 17.968], [5.168, 7.916, 15.191], [7.731, 5.319, 14.475], [2.741, -0.487, 16.659], [0.517, 6.514, 11.497], [2.551, 6.388, 17.282], [10.94, 0.107, 20.157], [2.791, 0.653, 13.35], [11.044, 5.157, 17.906], [4.288, 2.451, 14.544]]}, "run_times": ["melt and quench of 2 cells with the learned potential PET-MAD, 64 runs (158 atoms): 1,978 to 5,809 s each on 4 vCPUs (AMD EPYC, Intel Xeon).", "r²SCAN relaxation, 126 runs (158 atoms): 113 to 1,008 s each on 16 vCPUs (AMD EPYC, Intel Xeon).", "HSE06 single point, 3 runs (158 atoms): 393 to 486 s each on 16 vCPUs (AMD EPYC)."]}